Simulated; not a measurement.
{"formula": "CdZnSe2", "space_group": "Pnma", "property": "band gap under pressure", "method": {"name": "r²SCAN+rVV10, from cells of slightly less and more volume with the shape and atoms relaxed, at 0 K", "program": "dft", "known_error": "In our tests of r²SCAN on nine mostly stiff crystals without moments, the gap's dE/d ln V was on average 1.0 eV from the measured one and its dE/dP 7 meV per GPa, though a soft crystal's error per GPa can be many times that."}, "notes": ["The remaining notes are on the crystal's structure and ground state.", "The gap in r²SCAN+rVV10 is typically 20 to 30% too narrow, by our tests."], "caution": "Some of these results are doubtful; see the notes after them.", "structure": {"cell": {"a": 6.739, "b": 3.949, "c": 14.593}, "sites": [["Cd", "4c", 0.1737, 0.25, 0.0909], ["Zn", "4c", 0.3036, 0.25, 0.8374], ["Se", "4c", 0.163, 0.25, 0.6846], ["Se", "4c", 0.2877, 0.25, 0.4305]], "relaxed_in": "r²SCAN+rVV10", "starting_structure": "a calculated one from the Alexandria database"}, "values": {"gap_slope_with_pressure_meV_per_GPa": 50.8, "gap_slope_with_log_volume_eV": -2.45, "least_direct_gap_slope_with_log_volume_eV": -2.45, "hydrostatic_bulk_modulus_GPa": 48.1}, "ground_state": {"method": "r²SCAN+rVV10", "program": "dft", "energy_above_hull_meV_per_atom": 85, "band_gap_eV": 1.11, "magnetic_order": "none"}, "notes_on_the_results": {"notes": ["With 2% less and more volume (steps of 0.02 in ln V), and the shape and atoms relaxed, the pressure changes by +1.00 and −0.92 GPa, which is a bulk modulus of 48.1 GPa. Each 1% of volume changes a by 0.48%, b by 0.32% and c by 0.19%.", "The r²SCAN+rVV10 gap changes by +53 meV when squeezed and by −45 meV when stretched, so dE/d ln V is −2.45 eV and dE/dP is 50.8 meV per GPa.", "The gap stays direct, so the least direct gap has nearly the same slope.", "A small strain leads to a lower energy, so the structure may be unstable, and these results are for it with its symmetry kept.", "The remaining notes are on the crystal's structure and ground state.", "Another structure of this formula, one built by analogy in space group I-42d, lies 81 meV per atom below the crystal."]}, "run_times": {"this_property": ["r²SCAN+rVV10 relaxation in a fixed cell, 6 runs (16 atoms, 112 k-points): from 20 s (5 steps) to 57 s (6 steps) on 16 vCPUs, summing to 3.4 min.", "r²SCAN+rVV10 single point with band energies, 3 runs (16 atoms, 24 k-points, bands at 39 k-points): 9 to 15 s each on 16 vCPUs, summing to 35 s.", "Together these used 63 vCPU-minutes."]}}